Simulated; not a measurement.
{"material": "amorphous Si₈₅Mg₁₅ oxynitride with 9% N", "family": "silicate glasses and oxynitrides", "design": {"base": "Si", "second": "Mg", "second_percent": 15, "third": null, "third_percent": 0, "fourth": null, "fourth_percent": 0, "nitrogen": 9}, "nominal_atomic_percent": {"Mg": 5.41, "N": 5.75, "O": 58.15, "Si": 30.68}, "method": "One cell of this glass, which learned potentials quenched from the melt and DFT then relaxed. One cell's values scatter about the glass's. Springs kept the hot anions from pairing. So fast a quench leaves more disorder than a real glass has, and the composition may really crystallise or unmix. VASP then calculated the cells in r²SCAN+rVV10 at one k-point, without spin. A cell counts as relaxed if no force is over 0.15 eV/Å. A learned potential proposes how the ions follow a strain or a field, and directions in which it slides are pinned. That can leave one cell's modulus a fifth too high. The moduli are Voigt's averages, an upper bound. Neighbours are counted within 1.32 times the cation's usual distance to its three nearest anions, and their means are over the cations. The mean bond length averages each kind of bond's median. The formation energy is from the elements' crystals and molecules, whose runs had their own cutoff and k-meshes, with no correction. The electrons' responses are plain r²SCAN's. The spectrum is of independent electrons on a finer mesh, with the empty bands raised by HSE06's shift. Tauc's line is fitted where α is 30,000 to 200,000 per cm, and no gap is given where it ends well below the cells' lowest transitions. The index is at 633 nm, from ε∞ in a finite field, with that spectrum's dispersion.", "check_against_measurements": {"summary": "Against measurements on dense films and bulk glasses of oxides and oxynitrides, this method's mean error, and its root-mean-square error in a change, were: density 1% low and 5% (45 cases); Young's modulus 18% low and 21% (29 cases); index 1% high and 3% (34 cases); dielectric constant κ 3% low and 37% (76 cases); Tauc gap 13% low and 23% (31 cases, and 1 with no value). Over amorphous materials of all sorts, they were 1% high and 2% for 50 bond lengths, and 1% high and 13% for 53 coordination numbers. No formation energy or thermal conductivity was compared.", "properties": {"density": {"bar": "met", "least_change_taken_as_resolved": "12%"}, "Young's modulus": {"bar": "missed, with an error in a change of 21% (23% among films), against a bar of 11% and 64% for predicting no change", "least_change_taken_as_resolved": "26%"}, "refractive index": {"bar": "missed, with an error in a change of 4.1% among films, against a bar of 3.5% and 19% for predicting no change", "least_change_taken_as_resolved": "7%"}, "dielectric constant κ": {"bar": "missed, with an error in a change of 37% (45% among films), against a bar of 15% and 90% for predicting no change", "least_change_taken_as_resolved": "57%"}, "Tauc gap": {"bar": "missed, with an error in a change of 23%, against a bar of 9% and 39% for predicting no change", "least_change_taken_as_resolved": "26%"}, "mean bond length": {"bar": "missed, with an error in a change of 2.7% among films, against a bar of 2% and 22% for predicting no change", "least_change_taken_as_resolved": "4%"}, "mean coordination number": {"bar": "missed, with an error in a change of 13% (15% among films), against a bar of 10% and 69% for predicting no change", "least_change_taken_as_resolved": "17%"}}}, "atoms_in_the_cell": {"Mg": 5, "N": 6, "O": 60, "Si": 32}, "density_g_per_cm3": 2.556, "youngs_modulus_gpa": 91.688, "mean_coordination": 4.108, "mean_bond_length_angstrom": 1.71, "formation_energy_ev_per_atom": -2.746, "bulk_modulus_gpa": 57.892, "shear_modulus_gpa": 37.09, "failures": [], "structure_from_the_learned_potential": {"cubic_cell_side_angstrom": 11.065, "positions_angstrom": {"Mg": [[7.287, 7.158, 3.41], [8.016, 10.299, 2.529], [9.711, 1.01, 7.634], [5.138, 4.298, 2.049], [10.439, 10.946, 0.086]], "N": [[4.135, 7.16, 9.585], [9.345, 8.253, 2.486], [4.426, 2.582, 3.167], [6.363, 4.312, 7.035], [8.147, 1.786, 6.632], [4.342, 6.232, 6.882]], "O": [[6.829, 10.417, 8.906], [5.052, 9.207, 0.375], [2.558, 6.947, 3.248], [10.463, 3.388, 1.925], [0.181, 7.483, 4.379], [10.4, 8.508, 0.152], [9.196, 5.239, 3.215], [1.117, 0.48, 11.038], [10.661, 10.068, 3.962], [2.527, 5.117, 10.736], [3.52, 0.893, 1.118], [0.759, 5.005, 3.549], [0.148, 4.381, 10.56], [5.075, 8.813, 7.693], [1.008, 8.619, 2.074], [4.921, 5.475, 0.592], [5.654, 0.102, 2.154], [2.513, 4.049, 7.152], [3.297, 1.852, 5.736], [9.366, 0.275, 9.45], [7.835, 3.989, 5.011], [0.24, 6.646, 8.992], [2.489, 10.906, 7.476], [2.626, 8.23, 7.562], [1.887, 2.889, 9.39], [9.207, 8.297, 9.156], [0.021, 4.189, 7.984], [6.448, 10.64, 6.32], [3.737, 9.237, 2.65], [0.952, 1.893, 7.141], [6.438, 6.521, 5.086], [6.705, 5.101, 2.836], [9.082, 10.461, 6.538], [10.907, 6.194, 1.483], [6.384, 2.915, 9.334], [4.384, 4.53, 9.13], [4.256, 4.373, 5.237], [9.122, 5.249, 9.36], [3.086, 9.634, 9.736], [7.708, 4.033, 0.164], [1.872, 2.843, 0.963], [8.153, 2.766, 2.761], [1.964, 5.994, 5.591], [0.626, 9.348, 8.748], [6.488, 8.817, 2.611], [5.614, 2.575, 0.922], [6.646, 5.596, 9.378], [9.474, 0.724, 1.625], [1.362, 0.671, 2.583], [8.104, 9.711, 0.031], [10.418, 1.649, 3.892], [2.904, 7.783, 0.674], [1.309, 0.279, 5.169], [10.277, 8.091, 6.962], [8.799, 8.366, 4.938], [7.546, 8.444, 7.225], [7.932, 0.151, 4.203], [8.13, 6.879, 0.09], [7.386, 1.167, 10.863], [5.846, 2.269, 5.448]], "Si": [[2.208, 9.582, 8.378], [10.606, 4.909, 2.48], [5.219, 9.566, 1.976], [6.446, 9.602, 7.543], [6.808, 2.676, 10.877], [1.653, 3.776, 10.745], [8.916, 8.817, 6.482], [0.397, 0.401, 3.846], [4.079, 7.557, 7.923], [9.614, 2.072, 2.517], [10.701, 5.151, 9.244], [3.843, 8.491, 10.622], [7.146, 3.022, 6.114], [7.804, 0.345, 5.753], [1.921, 1.188, 1.125], [4.781, 1.493, 1.94], [10.091, 8.562, 3.947], [2.105, 0.951, 6.36], [4.041, 5.593, 10.354], [7.887, 5.439, 10.375], [5.909, 4.319, 8.669], [1.355, 3.274, 7.928], [3.162, 5.18, 6.244], [10.701, 8.072, 8.521], [5.708, 5.572, 6.06], [7.88, 10.97, 9.983], [7.91, 4.241, 3.426], [10.713, 7.818, 1.604], [8.838, 8.283, 10.721], [1.339, 6.384, 4.171], [4.415, 2.655, 4.82], [2.578, 8.183, 2.194]]}}, "structure_relaxed_by_dft": {"cubic_cell_side_angstrom": 11.028, "positions_angstrom": {"Mg": [[7.277, 7.14, 3.399], [8.01, 10.254, 2.508], [9.701, 0.985, 7.614], [5.107, 4.286, 2.057], [10.414, 10.883, 0.075]], "N": [[4.124, 7.137, 9.55], [9.317, 8.237, 2.459], [4.377, 2.576, 3.152], [6.354, 4.302, 7.012], [8.14, 1.78, 6.615], [4.327, 6.22, 6.852]], "O": [[6.786, 10.399, 8.884], [5.047, 9.183, 0.376], [2.554, 6.928, 3.255], [10.428, 3.364, 1.9], [0.162, 7.439, 4.362], [10.371, 8.513, 0.137], [9.17, 5.232, 3.173], [1.119, 0.471, 10.978], [10.622, 10.027, 3.966], [2.494, 5.111, 10.689], [3.518, 0.878, 1.096], [0.769, 4.971, 3.516], [0.123, 4.343, 10.527], [5.027, 8.817, 7.665], [1.015, 8.609, 2.067], [4.893, 5.45, 0.596], [5.648, 0.111, 2.153], [2.513, 4.021, 7.133], [3.313, 1.841, 5.738], [9.337, 0.257, 9.42], [7.863, 3.986, 5.002], [0.246, 6.629, 8.984], [2.488, 10.872, 7.463], [2.589, 8.198, 7.544], [1.872, 2.865, 9.359], [9.155, 8.266, 9.132], [0.011, 4.176, 7.947], [6.428, 10.62, 6.288], [3.734, 9.223, 2.656], [0.94, 1.878, 7.102], [6.44, 6.509, 5.073], [6.669, 5.083, 2.845], [9.054, 10.412, 6.516], [10.884, 6.182, 1.452], [6.365, 2.904, 9.306], [4.356, 4.505, 9.097], [4.249, 4.359, 5.217], [9.076, 5.244, 9.315], [3.061, 9.603, 9.724], [7.687, 4.028, 0.174], [1.872, 2.831, 0.966], [8.122, 2.755, 2.744], [1.942, 5.957, 5.587], [0.597, 9.337, 8.717], [6.483, 8.788, 2.605], [5.59, 2.577, 0.926], [6.607, 5.591, 9.348], [9.456, 0.697, 1.623], [1.365, 0.646, 2.562], [8.054, 9.684, 0.048], [10.398, 1.649, 3.882], [2.913, 7.741, 0.69], [1.329, 0.264, 5.143], [10.229, 8.035, 6.939], [8.744, 8.322, 4.915], [7.498, 8.413, 7.208], [7.922, 0.161, 4.174], [8.097, 6.859, 0.112], [7.374, 1.172, 10.847], [5.857, 2.281, 5.403]], "Si": [[2.185, 9.555, 8.364], [10.58, 4.889, 2.442], [5.214, 9.542, 1.976], [6.409, 9.587, 7.515], [6.788, 2.674, 10.852], [1.637, 3.758, 10.71], [8.871, 8.769, 6.459], [0.402, 0.39, 3.829], [4.055, 7.543, 7.891], [9.582, 2.054, 2.506], [10.656, 5.134, 9.212], [3.834, 8.461, 10.593], [7.152, 3.022, 6.097], [7.792, 0.354, 5.725], [1.921, 1.174, 1.107], [4.762, 1.491, 1.933], [10.043, 8.524, 3.931], [2.11, 0.943, 6.338], [4.016, 5.575, 10.317], [7.849, 5.432, 10.343], [5.884, 4.304, 8.638], [1.342, 3.257, 7.897], [3.155, 5.158, 6.229], [10.652, 8.045, 8.499], [5.701, 5.564, 6.044], [7.846, 10.939, 9.958], [7.89, 4.231, 3.416], [10.688, 7.807, 1.584], [8.795, 8.263, 10.699], [1.33, 6.35, 4.164], [4.412, 2.646, 4.802], [2.579, 8.163, 2.202]]}}, "run_times": ["melt and quench on the learned potential PET-MAD-S 1.6 (with VASP's single points, to correct its pressure), 6 runs (100 to 103 atoms): 6,845 to 7,986 s each on 4 vCPUs (AMD EPYC).", "r²SCAN+rVV10 relaxation in VASP, 6 runs (100 to 103 atoms): 345 to 560 s each on 16 vCPUs (AMD EPYC, Intel Xeon).", "r²SCAN response to a field in VASP, 4 runs (100 to 102 atoms): 684 to 1,653 s each on 16 vCPUs (AMD EPYC, Intel Xeon).", "r²SCAN response to a field in VASP (again, by damped steps, as the Born charges had missed their sum rule), 2 runs (100 to 102 atoms): 1,769 to 2,716 s each on 16 vCPUs (AMD EPYC).", "r²SCAN+rVV10 force constants in VASP, 4 runs (100 to 102 atoms): 517 to 997 s each on 16 vCPUs (AMD EPYC, Intel Xeon).", "r²SCAN+rVV10 elastic constants in VASP, 6 runs (100 to 103 atoms): 664 to 1,055 s each on 16 vCPUs (AMD EPYC, Intel Xeon).", "HSE06 levels in VASP, 4 runs (100 to 102 atoms): 113 to 220 s each on 16 vCPUs (AMD EPYC).", "r²SCAN optical spectrum in VASP, 4 runs (100 to 102 atoms): 343 to 937 s each on 16 vCPUs (Intel Xeon)."]}